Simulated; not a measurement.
{"formula": "Sr3Au2Al7", "space_group": "R-3m", "property": "orbital make-up of the electronic states", "method": {"name": "r²SCAN, with Löwdin's projections of the states", "program": "our DFT code", "known_error": "In our tests on 61 crystals, our DFT code and VASP agreed within 0.05 eV on a centre and 1 point on a share nine times in ten, but another choice of orbitals often changes a share by 10 to 60% of itself, and typically moves a centre by 0.1 eV, or by 0.3 for an early metal's d and 0.7 for a metal's p."}, "notes": ["Our DFT code projects the states on free atoms' orbitals, made orthogonal by Löwdin's method, and our own script averages over energy, so counts and shares are approximate.", "A shell's centre is the mean energy of the middle 80% of its filled states, over all its element's atoms, and its marks are the means around their 10% and 90% points. Its count includes its share of the bonds, so a formally empty shell has one too.", "Energies are from the Fermi level, and states are counted down to −12 eV, or −17 for Al 3p. A shell may have gaps between its marks, so its centre is a mean and needn't be a level. Weight in a distant band can pull a mark far out, and the centre too.", "Densities of states are of both spins, and are converged to about 5%, except beside narrow peaks and in dips. Those at the Fermi level are averaged over about 0.1 eV, so beside a steep edge they take in its tail.", "The rest of the states lies in shells that aren't named, such as most elements' outer s, or in no orbital, as between the atoms. Most metals' empty p shells aren't projected on, so their neighbours' counts and shares take in part of that weight.", "The empty d shell of Sr is projected on for the shares, and not for the counts.", "The d shell of Sr is wide enough to take in part of the neighbours' states, so its weight at the Fermi level can be too high.", "These states are calculated without spin–orbit coupling, which would split Au 5d."], "structure": {"cell": {"a": 5.78, "c": 27.023}, "sites": [["Sr", "3a", 0, 0, 0], ["Sr", "6c", 0, 0, 0.1439], ["Au", "6c", 0, 0, 0.3365], ["Al", "3b", 0, 0, 0.5], ["Al", "18h", 0.1633, 0.8367, 0.2548]], "relaxed_in": "r²SCAN", "starting_structure": "a calculated one from the Alexandria database"}, "values": {"filled_shells": {"Au 5d": {"electrons_per_atom": 9.6, "centre_eV": -5.42, "lower_mark_eV": -6.6, "upper_mark_eV": -3.9}, "Al 3p": {"electrons_per_atom": 2.5, "centre_eV": -2.81, "lower_mark_eV": -6.9, "upper_mark_eV": -0.5}}, "states_at_the_fermi_level_per_eV_per_atom": 0.42, "mean_states_per_eV_per_atom_in_ranges_from_the_fermi_level": {"−1.5 to 0 eV": 0.47, "−0.3 to 0 eV": 0.4, "0 to 0.3 eV": 0.37, "0 to 1.5 eV": 0.32}, "shares_at_the_fermi_level_percent": {"Al 3p": 52, "Sr 4d": 29, "Au 5d": 3, "the rest": 16}, "states_at_the_fermi_level_per_eV_per_atom_of_its_element": {"Sr 4d": 0.48, "Au 5d": 0.084, "Al 3p": 0.37}}, "ground_state": {"method": "r²SCAN", "program": "our DFT code", "energy_above_hull_meV_per_atom": 61, "magnetic_order": "none"}, "notes_on_the_results": {"notes": ["Within 1.5 eV of the Fermi level the density of states, per eV and atom and averaged over about 0.1 eV, is highest (0.57) at −1.45 eV. It stays above half of that from −2.88 to +0.83 eV, which reaches beyond those 1.5 eV. Within 1.5 eV of the Fermi level it is lowest (0.25) at +1.05 eV."]}, "run_times": {"this_property": ["Our DFT code, r²SCAN single point with density of states, 2 runs (12 atoms, 7×7×7 k-mesh, 14×14×14 k-mesh for the density of states): 26 to 28 s each on 16 vCPUs (AMD EPYC).", "Of these, the runs added for the analysis of the shells (methods run: r²SCAN) used 6.9 vCPU-minutes.", "Of these, the runs added for the analysis of the Fermi level (methods run: r²SCAN) used 7.5 vCPU-minutes.", "A calculation may also rest on runs that weren't added for it."]}}